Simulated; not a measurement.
{"material": "Hf0.5Zr0.5O2 with La on 6.25% of the cation sites, Ge on 3.12% of the cation sites and compensating vacancies on 1.56% of the O sites, stress-free", "series": ["Hf0.5Zr0.5O2 with 2 X on cation sites, 1 Ge on cation sites and 1 anion vacancy, in a cell of 32 formula units, stress-free: the element X changes", "Hf0.5Zr0.5O2 with 2 La on cation sites, 1 X on cation sites and 1 anion vacancy, in a cell of 32 formula units, stress-free: the element X changes", "Fluorite oxides with 2 La on cation sites, 1 Ge on cation sites and 1 anion vacancy, in a cell of 32 formula units, stress-free: the host changes", "Hf0.5Zr0.5O2 with 2n La on cation sites, n Ge on cation sites and n anion vacancies, in a cell of 32 formula units, stress-free: the number n changes"], "method": "Plane-wave PAW DFT in our DFT code, with static nuclei, in a neutral periodic cell of 32 formula units, Zr15Hf14La2GeO63. Structures were searched with the learned potential PET-MAD, which also proposed the steps, and relaxed on r²SCAN+rVV10's forces at the k-point (¼, ¼, ¼). Values in r²SCAN, PBEsol and LDA are each relaxed again in that functional, on its own lattice, and HSE06's are single points on the r²SCAN+rVV10 structures. Energies, gaps and charges are taken on four k-points that include Γ, after a search for lower electronic states, which also tries spin in the main method, and in the others if the gap is narrow. A gap is between the last filled and the first empty level there, a defect's included. The smooth cutoff is centred at 570 eV, or 510 eV in HSE06. The cell's edges are free and its angles held. The polar phase's long axis is a, its polar and spacer layers alternate along b, and its polar axis is c. Space groups are those of the pure oxides. The starting state was tested for a plateau by relaxing its atoms further, towards 0.001 eV/Å, and then its cell if they moved, and any fall of over 0.5 meV per formula unit was kept. The reversed states and any minimum on a route weren't tested so. The cations are in one fixed quasi-random arrangement. Coordinations are Hoppe's effective ones, with their weighted bond lengths. The dopants' and vacancies' sites aren't searched again in the reversed state, so it can differ in energy. Uniform reversal is a climbing elastic band on which the rows of anions along c are held in step, as is the ions' net shift along a and b. The atoms are otherwise free. A barrier is its top over the starting state. That top wasn't tested for a second unstable direction, so a lower way may lie beside it. The polarisation is half the charge that a reversal moves along c, by Berry phases. Those phases, and the images' and the reversed state's energies, are at (¼, ¼, ¼). The steepest slope is the field along c at which the band's own path would run downhill throughout. Nothing is relaxed in a field, so it only estimates the intrinsic coercive field. Real films switch by nuclei and moving walls, at lower fields. The free path holds no atoms, and its barrier depends on the cell's size. It was searched with PET-MAD, on which its way between the saddles rests. The other methods have only the saddle that is highest in the main one.", "known_errors": ["The checks against measurements give mean differences, for r²SCAN+rVV10 unless another method is named. Our marks were set beforehand. A value's is in brackets, and changes between compositions or stresses have to be within 50% of their size, with 80% going the right way.", "The polarisation by the tetragonal route, against spontaneous ones inferred from Y-doped HfO2 films: 12% off on 3 values (mark 20%). This met our marks.", "That polarisation, against √3 times the remanent one of (111) HfO2 films with Ce, Y or Zr: 2.1 times as large on 5 values (mark 20%); the changes are 46% off; 2 of 2 go the right way. This missed our marks. A remanent value counts only the part of a film that is polar and switches.", "The steepest slope of a uniform reversal's energy against its polarisation, on the route where it's least, against the coercive fields along c of (111) HfO2 films with Ce, Y or Zr: 7.7 times as large on 5 values (mark 50%). This missed our marks. Films switch by nuclei and moving walls.", "Barriers have no measured values. Other dopants weren't checked, nor the effects of vacancies or strain.", "VASP's r²SCAN+rVV10 differs by 4% on 22 barriers (of 74 meV per formula unit on average).", "In undoped crystals, on 24 barriers (of 106 meV per formula unit on average), the differences from the RPA are 5% for r²SCAN+rVV10, 7% for r²SCAN, 5% for PBEsol, 9% for LDA and 12% for HSE06.", "The free path is searched twice, the second time harder, and the lower sound one is kept. ", "Our DFT code warns that the Berry phases' mesh is coarse, but 2×2×4 k-points changed 15 polarisations by 0.3% at most.", "Another quasi-random arrangement of the dopants changed 48 uniform barriers by 11% on average, and 37 meV per formula unit at most."], "doubts": ["Some of these results are doubtful; see the notes after them."], "starting_state": {"r²SCAN+rVV10": {"a_b_c_A": [5.285, 5.087, 5.114], "volume_per_cation_site_A3": 34.37, "by_element": {"La": {"coordination": 6.9, "bond_A": 2.391, "bader_charge_e": 2.15}, "Hf": {"coordination": 6.5, "bond_A": 2.127, "bader_charge_e": 2.72}, "Zr": {"coordination": 6.6, "bond_A": 2.145, "bader_charge_e": 2.69}, "Ge": {"coordination": 4.9, "bond_A": 1.863, "bader_charge_e": 2.45}, "O": {"coordination": 3.2, "bond_A": 2.127, "bader_charge_e": -1.35}}, "mean_anion_shifts_from_fluorite_A": {"tetragonal_along_a": 0.343, "polar_along_c": 0.243, "antipolar_along_c": 0.25}}, "gap_eV": {"r²SCAN+rVV10": 3.76, "HSE06": 4.9}}, "uniform_reversal": {"by the tetragonal structure": {"motion": "The threefold oxygens go back through their fluorite sites, and the same layers end polar.", "barrier_meV_per_formula_unit": {"r²SCAN+rVV10": 34.4, "r²SCAN": 36.0, "PBEsol": 33.2, "HSE06": 36.8}, "polarisation_uC_per_cm2": {"r²SCAN+rVV10": 46.7, "r²SCAN": 45.0, "PBEsol": 47.5, "LDA": 49.5}, "steepest_slope_as_a_field_there_and_back_MV_per_cm": {"r²SCAN+rVV10": [19.2, 7.0], "r²SCAN": [21.5, 6.4], "PBEsol": [17.4, 6.4], "LDA": [15.5, 7.9]}, "reversed_state's_energy_meV_per_formula_unit": {"r²SCAN+rVV10": -5.6, "r²SCAN": -3.7, "PBEsol": -3.3, "LDA": -6.4}, "r²SCAN+rVV10": {"band": "It began as a straight one by the undistorted tetragonal structure, since a band by way of the relaxed tetragonal minimum was higher.", "anions'_mean_travel_against_the_cations_A": 0.518, "effective_charge_of_an_anion_over_that_travel_e": -1.96, "images": {"charge_switched_uC_per_cm2": [0.0, 4.9, 9.5, 13.3, 18.6, 30.8, 44.0, 55.0, 65.0, 73.6, 80.8, 87.1, 93.4], "energy_meV_per_formula_unit": [0.0, 5.1, 22.1, 32.6, 34.4, 26.2, 7.2, -0.1, 5.2, 10.4, 6.6, -1.3, -5.6], "largest_force_left_eV_per_A": 0.05}}, "top": {"r²SCAN+rVV10": {"a_b_c_A": [5.258, 5.1, 5.107], "volume_per_cation_site_A3": 34.24, "by_element": {"La": {"coordination": 7.2, "bond_A": 2.408, "bader_charge_e": 2.15}, "Hf": {"coordination": 6.2, "bond_A": 2.117, "bader_charge_e": 2.72}, "Zr": {"coordination": 6.4, "bond_A": 2.141, "bader_charge_e": 2.69}, "Ge": {"coordination": 4.7, "bond_A": 1.874, "bader_charge_e": 2.48}, "O": {"coordination": 3.1, "bond_A": 2.124, "bader_charge_e": -1.35}}, "mean_anion_shifts_from_fluorite_A": {"tetragonal_along_a": 0.306, "polar_along_c": 0.133, "antipolar_along_c": 0.12}}, "gap_eV": {"r²SCAN+rVV10": 4.1, "HSE06": 5.2}}}, "with the layers changing roles": {"motion": "The spacer layers turn polar as the polar ones turn into spacers. Halfway is the Pbcn structure, or the tetragonal one where the antipolar shift vanishes.", "barrier_meV_per_formula_unit": {"r²SCAN+rVV10": 32.8, "r²SCAN": 34.1, "PBEsol": 31.7, "HSE06": 34.7}, "polarisation_uC_per_cm2": {"r²SCAN+rVV10": 48.8, "r²SCAN": 46.4, "PBEsol": 48.5, "LDA": 50.2}, "steepest_slope_as_a_field_there_and_back_MV_per_cm": {"r²SCAN+rVV10": [18.5, 10.3], "r²SCAN": [19.4, 10.8], "PBEsol": [16.8, 10.5], "LDA": [15.1, 8.1]}, "reversed_state's_energy_meV_per_formula_unit": {"r²SCAN+rVV10": -7.4, "r²SCAN": -3.4, "PBEsol": -4.8, "LDA": -7.3}, "antipolar_shift_near_halfway_A": {"r²SCAN+rVV10": 0.03, "r²SCAN": 0.03, "PBEsol": 0.03, "LDA": 0.03}, "r²SCAN+rVV10": {"anions'_mean_travel_against_the_cations_A": 0.542, "effective_charge_of_an_anion_over_that_travel_e": -1.96, "images": {"charge_switched_uC_per_cm2": [0.0, 2.7, 5.4, 8.5, 12.1, 16.6, 19.9, 37.3, 60.4, 75.0, 83.3, 90.2, 97.5], "energy_meV_per_formula_unit": [0.0, 2.1, 10.1, 23.3, 29.8, 32.5, 32.8, 17.8, 9.4, 25.5, 13.9, -0.4, -7.4], "largest_force_left_eV_per_A": 0.04}}, "top": {"r²SCAN+rVV10": {"a_b_c_A": [5.259, 5.097, 5.11], "volume_per_cation_site_A3": 34.24, "by_element": {"La": {"coordination": 7.2, "bond_A": 2.41, "bader_charge_e": 2.15}, "Hf": {"coordination": 6.3, "bond_A": 2.118, "bader_charge_e": 2.72}, "Zr": {"coordination": 6.4, "bond_A": 2.14, "bader_charge_e": 2.69}, "Ge": {"coordination": 4.8, "bond_A": 1.88, "bader_charge_e": 2.49}, "O": {"coordination": 3.1, "bond_A": 2.124, "bader_charge_e": -1.35}}, "mean_anion_shifts_from_fluorite_A": {"tetragonal_along_a": 0.308, "polar_along_c": 0.127, "antipolar_along_c": 0.124}}, "gap_eV": {"r²SCAN+rVV10": 4.17, "HSE06": 5.26}}}, "across the cation planes": {"motion": "The threefold oxygens go on through a plane of cations, by the Pbcm structure. That moves charge the opposite way to the other two routes.", "barrier_meV_per_formula_unit": {"r²SCAN+rVV10": 138.4, "r²SCAN": 149.1, "PBEsol": 139.8, "LDA": 137.3, "HSE06": 164.8}, "polarisation_uC_per_cm2": {"r²SCAN+rVV10": 69.5, "r²SCAN": 70.6, "PBEsol": 69.3, "LDA": 69.4}, "steepest_slope_as_a_field_there_and_back_MV_per_cm": {"r²SCAN+rVV10": [12.3, 15.9], "r²SCAN": [13.0, 16.9], "PBEsol": [12.7, 16.9], "LDA": [12.5, 18.1]}, "reversed_state's_energy_meV_per_formula_unit": {"r²SCAN+rVV10": 32.2, "r²SCAN": 34.6, "PBEsol": 30.7, "LDA": 29.9}, "r²SCAN+rVV10": {"anions'_mean_travel_against_the_cations_A": 0.746, "effective_charge_of_an_anion_over_that_travel_e": -2.03, "images": {"charge_switched_uC_per_cm2": [0.0, 8.1, 18.2, 34.3, 55.9, 80.7, 94.3, 107.4, 120.4, 131.3, 139.0], "energy_meV_per_formula_unit": [0.0, 13.1, 35.7, 77.0, 120.4, 138.4, 130.8, 109.2, 82.7, 46.6, 32.2], "largest_force_left_eV_per_A": 0.04}}, "top": {"r²SCAN+rVV10": {"a_b_c_A": [5.283, 5.026, 5.076], "volume_per_cation_site_A3": 33.69, "by_element": {"La": {"coordination": 6.9, "bond_A": 2.401, "bader_charge_e": 2.14}, "Hf": {"coordination": 6.1, "bond_A": 2.109, "bader_charge_e": 2.71}, "Zr": {"coordination": 6.3, "bond_A": 2.139, "bader_charge_e": 2.67}, "Ge": {"coordination": 4.7, "bond_A": 1.852, "bader_charge_e": 2.48}, "O": {"coordination": 3.0, "bond_A": 2.108, "bader_charge_e": -1.35}}, "mean_anion_shifts_from_fluorite_A": {"tetragonal_along_a": 0.328, "polar_along_c": 0.673, "antipolar_along_c": 0.667}}, "gap_eV": {"r²SCAN+rVV10": 4.06, "HSE06": 5.16}}}}, "easiest_uniform_route": {"r²SCAN+rVV10": "with the layers changing roles or by the tetragonal structure (within 2 meV)", "r²SCAN": "with the layers changing roles or by the tetragonal structure (within 2 meV)", "PBEsol": "with the layers changing roles or by the tetragonal structure (within 2 meV)", "HSE06": "with the layers changing roles"}, "lowest_free_path_found": {"search": "PET-MAD relaxed 22 paths, towards 3 reversed states. The one that was kept, by its r²SCAN+rVV10 top, began as the route by the tetragonal structure, taken as a moving front. It has 3 high summits in PET-MAD, of which r²SCAN+rVV10 refined 1.", "barrier_meV_per_formula_unit": {"r²SCAN+rVV10": 20.2, "r²SCAN": 23.2, "PBEsol": 21.1, "LDA": 15.7, "HSE06": 25.0}, "r²SCAN+rVV10": {"barrier_eV_per_cell": 0.65, "barrier_over_the_lowest_uniform_one": 0.62, "rows_of_oxygen_at_the_top": {"under a fifth of the way": 3, "on their way": 5, "over four fifths of the way": 0}}, "top": {"r²SCAN+rVV10": {"a_b_c_A": [5.257, 5.086, 5.106], "volume_per_cation_site_A3": 34.13, "by_element": {"La": {"coordination": 7.0, "bond_A": 2.404, "bader_charge_e": 2.14}, "Hf": {"coordination": 6.3, "bond_A": 2.121, "bader_charge_e": 2.73}, "Zr": {"coordination": 6.4, "bond_A": 2.14, "bader_charge_e": 2.69}, "Ge": {"coordination": 4.8, "bond_A": 1.872, "bader_charge_e": 2.49}, "O": {"coordination": 3.1, "bond_A": 2.125, "bader_charge_e": -1.35}}, "mean_anion_shifts_from_fluorite_A": {"tetragonal_along_a": 0.301, "polar_along_c": 0.105, "antipolar_along_c": 0.098}}, "gap_eV": {"r²SCAN+rVV10": 4.16, "HSE06": 5.27}}}, "changes": {"from": "Hf0.5Zr0.5O2, stress-free", "the barrier to uniform reversal by the tetragonal structure, in meV per formula unit": {"r²SCAN+rVV10": -27.8, "r²SCAN": -25.1, "PBEsol": -26.0, "HSE06": -22.6, "methods_agree_on_the_sign": "yes"}, "the barrier to uniform reversal with the layers changing roles, in meV per formula unit": "Not compared, as the two cases' bands pass by different structures halfway.", "the barrier to uniform reversal across the cation planes, in meV per formula unit": {"r²SCAN+rVV10": -9.8, "r²SCAN": -12.7, "PBEsol": -12.6, "LDA": -11.0, "HSE06": -16.7, "methods_agree_on_the_sign": "yes"}, "the barrier on the lowest free path found, in meV per formula unit": {"r²SCAN+rVV10": -36.6, "r²SCAN": -38.2, "PBEsol": -35.2, "LDA": -40.2, "methods_agree_on_the_sign": "yes", "note": "The two paths lead to different reversed states, by different routes, which the methods can rank differently."}, "the polarisation that reverses by the tetragonal structure, in μC/cm²": {"r²SCAN+rVV10": -7.1, "r²SCAN": -7.0, "PBEsol": -7.0, "LDA": -7.2, "methods_agree_on_the_sign": "yes"}, "the polarisation that reverses across the cation planes, in μC/cm²": {"r²SCAN+rVV10": 2.2, "r²SCAN": 2.1, "PBEsol": 2.3, "LDA": 2.7, "methods_agree_on_the_sign": "yes"}}, "r²SCAN+rVV10_structure_at_the_top_with_the_layers_changing_roles": {"cell_A": [[10.518, 0.0, 0.0], [0.0, 10.193, 0.0], [0.0, 0.0, 10.22]], "fractional_positions": {"La": "0.0076 0.9978 0.0118; 0.4890 0.4943 0.4987", "Hf": "0.0070 0.0087 0.5048; 0.9837 0.2445 0.7545; 0.0082 0.5107 0.5079; 0.9914 0.7505 0.2619; 0.2452 0.2427 0.5176; 0.2506 0.7505 0.5049; 0.5101 0.2449 0.2506; 0.4880 0.2452 0.7660; 0.5241 0.5122 0.0032; 0.4963 0.7548 0.2585; 0.7363 0.0068 0.7558; 0.7632 0.2539 0.0090; 0.7608 0.2411 0.5079; 0.7675 0.7433 0.9999", "Zr": "0.9933 0.2518 0.2575; 0.0197 0.4990 0.0140; 0.9860 0.7403 0.7530; 0.2511 0.0086 0.2619; 0.2372 0.0023 0.7544; 0.2575 0.2375 0.9967; 0.2354 0.5134 0.7582; 0.2722 0.7431 0.0156; 0.5123 0.0013 0.0085; 0.5046 0.0087 0.5105; 0.4869 0.7458 0.7526; 0.7444 0.0040 0.2572; 0.7459 0.5040 0.2561; 0.7373 0.5087 0.7516; 0.7543 0.7458 0.5040", "Ge": "0.2389 0.5005 0.2756", "O": "0.1541 0.1329 0.1386; 0.1067 0.1481 0.3869; 0.1340 0.1321 0.6285; 0.1206 0.1492 0.8716; 0.1177 0.3834 0.1732; 0.1806 0.4174 0.4260; 0.0810 0.3898 0.6582; 0.1796 0.4001 0.9177; 0.1774 0.6092 0.1459; 0.0977 0.6501 0.3941; 0.1337 0.6372 0.6339; 0.1085 0.6346 0.8891; 0.1131 0.8694 0.1736; 0.1697 0.9123 0.4224; 0.0739 0.8946 0.6609; 0.1825 0.8827 0.9025; 0.3992 0.1375 0.1295; 0.3601 0.1395 0.3864; 0.3860 0.1235 0.6317; 0.3599 0.1055 0.8812; 0.3756 0.3891 0.2813; 0.3318 0.3588 0.6639; 0.4251 0.3461 0.9377; 0.4229 0.6349 0.1213; 0.3359 0.6302 0.3640; 0.3728 0.6272 0.6341; 0.3642 0.6062 0.8832; 0.3528 0.8786 0.1516; 0.4105 0.8647 0.4063; 0.3325 0.8641 0.6544; 0.4284 0.8477 0.9136; 0.6471 0.1348 0.1347; 0.6067 0.1296 0.3838; 0.6390 0.1391 0.6334; 0.6050 0.1378 0.8859; 0.5985 0.3864 0.1471; 0.6597 0.3715 0.3931; 0.5819 0.3911 0.6798; 0.6790 0.4010 0.9130; 0.6638 0.6269 0.1273; 0.6106 0.6394 0.3734; 0.6352 0.6407 0.6331; 0.6145 0.6436 0.8812; 0.5956 0.8913 0.1593; 0.6622 0.8928 0.4098; 0.5765 0.9013 0.6644; 0.6740 0.9004 0.9149; 0.8847 0.1319 0.1456; 0.8587 0.1135 0.3899; 0.8882 0.1101 0.6340; 0.8482 0.1246 0.8766; 0.8554 0.3767 0.1486; 0.9183 0.3601 0.4094; 0.8303 0.3533 0.6587; 0.9331 0.3472 0.9164; 0.9148 0.6254 0.1312; 0.8562 0.6129 0.3844; 0.8862 0.6103 0.6314; 0.8603 0.6000 0.8852; 0.8440 0.8631 0.1553; 0.9136 0.8606 0.4091; 0.8229 0.8531 0.6601; 0.9097 0.8394 0.8990"}}, "notes_on_the_results": {"doubts": ["On the route by the tetragonal structure, in r²SCAN+rVV10, r²SCAN, PBEsol and LDA, an atom ends on another site than its own, as when it fills a vacancy. That hop is part of the route's energies and of the charge that it moves.", "On the route with the layers changing roles, in r²SCAN+rVV10, r²SCAN, PBEsol and LDA, an atom ends on another site than its own, as when it fills a vacancy. That hop is part of the route's energies and of the charge that it moves."]}, "run_times": ["tighter r²SCAN+rVV10 relaxations of the phases in our DFT code, 12 runs (95 atoms): 53 to 281 s each on 8 vCPUs (AMD EPYC, Intel Xeon).", "one route's r²SCAN+rVV10 relaxations and elastic bands in our DFT code, with starts and steps from PET-MAD, 4 runs (95 atoms): 659 to 1,683 s each on 8 vCPUs (AMD EPYC, Intel Xeon).", "a search for paths with PET-MAD, and its r²SCAN+rVV10 saddles in our DFT code, 2 runs (95 atoms): 2,539 to 3,428 s each on 8 vCPUs (Intel Xeon).", "a search for paths with PET-MAD, and its r²SCAN+rVV10 saddles in our DFT code, 2 runs (95 atoms): 829 to 968 s each on 16 vCPUs (AMD EPYC).", "r²SCAN+rVV10 single points in our DFT code, with a search for lower electronic states and Bader charges (95 atoms): 1,188 s on 8 vCPUs (AMD EPYC).", "the phases, bands and saddle relaxed again in r²SCAN, in our DFT code, with steps from PET-MAD (95 atoms): 1,358 s on 8 vCPUs (AMD EPYC).", "tighter r²SCAN relaxations of the phases in our DFT code (95 atoms): 147 s on 8 vCPUs (AMD EPYC).", "r²SCAN single points in our DFT code, with a search for lower electronic states (95 atoms): 1,048 s on 8 vCPUs (AMD EPYC 9755).", "the phases, bands and saddle relaxed again in PBEsol, in our DFT code, with steps from PET-MAD (95 atoms): 1,282 s on 8 vCPUs (AMD EPYC).", "tighter PBEsol relaxations of the phases in our DFT code (95 atoms): 157 s on 8 vCPUs (AMD EPYC).", "PBEsol single points in our DFT code, with a search for lower electronic states (95 atoms): 229 s on 8 vCPUs (AMD EPYC 9755).", "the phases, bands and saddle relaxed again in LDA, in our DFT code, with steps from PET-MAD (95 atoms): 1,255 s on 8 vCPUs (AMD EPYC).", "tighter LDA relaxations of the phases in our DFT code (95 atoms): 121 s on 8 vCPUs (AMD EPYC).", "LDA single points in our DFT code, with a search for lower electronic states (95 atoms): 253 s on 8 vCPUs (AMD EPYC 9755).", "HSE06 single points in our DFT code, with a search for lower electronic states (95 atoms): 71 s on one H100.", "r²SCAN+rVV10 single points in our DFT code, with a search for lower electronic states and Berry phases (95 atoms): 5,286 s on 8 vCPUs (Intel Xeon).", "r²SCAN single points in our DFT code, with a search for lower electronic states and Berry phases (95 atoms): 1,600 s on 8 vCPUs (AMD EPYC).", "PBEsol single points in our DFT code, with a search for lower electronic states and Berry phases (95 atoms): 768 s on 8 vCPUs (AMD EPYC 9755).", "LDA single points in our DFT code, with a search for lower electronic states and Berry phases (95 atoms): 554 s on 8 vCPUs (AMD EPYC 9755).", "r²SCAN+rVV10 single points in our DFT code, with a search for lower electronic states, 2 runs (95 atoms): 204 to 598 s each on 8 vCPUs (AMD EPYC, Intel Xeon)."]}